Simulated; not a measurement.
{"formula": "Sr3Hf2O7", "space_group": "I4/mmm", "property": "point defect", "of": {"defect": "Hf vacancy"}, "method": {"name": "r²SCAN supercell at one k-point, searched from several starting structures in PBEsol, corrected for its size, and set against HSE06's band edges", "program": "VASP 6.6.1, with our DFT code for the band edges and the permittivity, and pydefect 0.10.1 for the correction"}, "notes": ["Charges from +4 to −4 were calculated, in a supercell of 108 atoms whose images lie 12.3 Å apart. There, at one mean-value k-point, away from Γ, VASP relaxed 69 defect structures with PBEsol, and then, with r²SCAN, the best at each charge that the defect held. A relaxation stops, often at its first step in the second functional, once it is predicted to gain under 4 meV more in the first or 8 meV in the second, and that gain is counted. One that runs out of steps may have up to 50 meV left. The size correction (after Kumagai and Oba) uses a static permittivity of 22 to 146 by axis.", "The band edges are HSE06's, by our DFT code, 5.3 eV apart. Aligned by the mean electrostatic potential, HSE06's valence-band top lies 0.69 eV below r²SCAN's, and its conduction-band bottom 0.33 eV above r²SCAN's, whose gap is 4.24 eV with the supercell's settings. These values leave out spin–orbit coupling, which narrows the ground state's gap by 0.02 eV. Unless it is said below, a deep level stays put while those edges move, so its depth changes by that edge's shift.", "Only the nearest neighbours are listed, so longer bonds may be left out.", "The remaining notes are on the crystal's structure and ground state.", "The gap in r²SCAN is typically 20 to 30% too narrow, by our tests."], "caution": "Some of these results are doubtful; see the notes after them.", "structure": {"cell": {"a": 4.108, "c": 20.902}, "sites": [["Sr", "2a", 0, 0, 0], ["Sr", "4e", 0, 0, 0.1865], ["Hf", "4e", 0, 0, 0.4004], ["O", "2b", 0, 0, 0.5], ["O", "4e", 0, 0, 0.3014], ["O", "8g", 0, 0.5, 0.0979]], "relaxed_in": "r²SCAN", "starting_structure": "a calculated one from the Alexandria database"}, "values": {"stable_charges": null, "transition_levels": null, "formation_energy_with_fermi_level_at_valence_band_top_eV": null, "formation_energy_with_fermi_level_in_mid_gap_eV": null}, "ground_state": {"method": "r²SCAN", "program": "our DFT code", "energy_above_hull_meV_per_atom": 27, "magnetic_order": "none"}, "notes_on_the_results": {"notes": ["The defect's levels aren't settled, since at a charge of +4 a run didn't finish or didn't settle, and at a charge of +2 the whole cell rearranged. Started from the same rearrangement, the perfect supercell falls by 0.29 eV in PBEsol, so at the search's rough settings the crystal itself isn't stable.", "The study goes on without counting those runs of the defect, so none of the numbers below is settled. Started from the distortion around one of the defect's states, the perfect supercell falls by 0.88 eV in PBEsol, and each state's energy may hold a gain of that kind. As the Fermi level rises through the gap, the defect's charge goes from +4 to +2, then +1, then 0, then −1, then −2, then −4. (+4/+2) lies 1.01 eV above the valence-band top and 4.26 eV below the conduction-band bottom. It takes more than one electron at once (negative U), and there the charge +3 lies 0.14 eV higher. (+2/+1) lies 1.04 eV above the valence-band top and 4.23 eV below the conduction-band bottom. (+1/0) lies 1.06 eV above the valence-band top and 4.20 eV below the conduction-band bottom. (0/−1) lies 1.19 eV above the valence-band top and 4.07 eV below the conduction-band bottom. (−1/−2) lies 1.20 eV above the valence-band top and 4.06 eV below the conduction-band bottom. (−2/−4) lies 1.36 eV above the valence-band top and 3.90 eV below the conduction-band bottom. It takes more than one electron at once (negative U), and there the charge −3 lies 0.20 eV higher.", "At a charge of −4, its 6 nearest O (at first 2.05 to 2.08 Å away) move by 0.1 to 0.4 Å outwards. At a charge of −2, one O atom nearby moves 2.8 Å, and then has 1 O at 1.47 Å. At a charge of −1, with one unpaired electron and 85% of the atoms' spin on two O, one O atom nearby moves 2.5 Å, and then has 1 O at 1.35 Å. At a charge of 0, one O atom nearby moves 1.9 Å, into the empty site, and then has 2 O at 1.47 Å. At a charge of +1, with one unpaired electron and 85% of the atoms' spin on two O, one O atom nearby moves 1.1 Å, and then has 1 O at 1.48 Å, while 5 other O atoms move 0.6 to 1.0 Å, and 4 atoms have between them formed 2 O–O bonds of 1.36 to 1.48 Å.", "Formation energy, not settled: −0.13 eV with the Fermi level in mid-gap (1.17 eV at the valence-band top and −10.66 eV at the conduction-band bottom), under the conditions of growth that favour the defect most, with a chemical potential, counted from the element at 0 K, of −10.11 eV for Hf, in equilibrium with O₂ gas at 1000 K and 1 bar, solid SrO from the Materials Project and solid SrHfO₃ from the Materials Project. Under the conditions that favour it least, it costs 9.70 eV more. Where the energy is below zero, the defect would form until it had moved the Fermi level. These energies put the crystal 27 meV per atom above its competing phases of other formulas, which is within the functional's error, so it is taken as level with them, which narrows the chemical potentials' range or fixes them.", "At a charge of −2 the defect can capture an electron from the conduction-band bottom, which frees 3.70 eV. Its luminescence isn't settled, since its levels aren't, so these numbers are only for information. The atoms then rearrange, by 18.2 amu^½ Å in mass-weighted distance, and give 4.04 eV to phonons, which is more than that, so it gives off no light. Of that relaxation, 0.34 eV is the correction for the cell's size, mostly for the ions' polarisation beyond it. The motion and its forces are only those within the cell. An atom moves by 1.5 Å or more, so that distance is too long if a like site lies nearer. By the forces that set off that motion, the phonons' mean energy is 16 meV, and so the Huang–Rhys factor is 250. The two states' parabolas cross 0.01 eV up, which is the classical barrier to capture without light. Any error in HSE06's gap passes into these energies. This capture is at the level (−2/−3), 1.56 eV above the valence-band top and 3.70 eV below the conduction-band bottom. That isn't among the levels above, since the state at a charge of −3 misses being stable by 0.20 eV where it comes nearest. In that state, with one unpaired electron and 70% of the atoms' spin on one O, its 6 nearest O (at first 2.05 to 2.08 Å away) move by 0.1 to 0.3 Å outwards.", "At a charge of +4, +2, 0 and −2 at least one starting structure didn't settle, or rearranged the whole cell, and is left out. At a charge of −2 or above, the vacancy's holes can bond the anions around it in many ways. So further starting structures brought those anions together, or moved one towards the empty site. The most promising new structures, if any, were also relaxed in r²SCAN, and count where it finds them clearly lower. A still lower one isn't ruled out.", "These further numbers aren't settled. Another state at a charge of +2 isn't counted, since the whole cell rearranged. If it is counted, then by r²SCAN's own states, at +4, +3, +2, +1, 0, −1, −2, −3 and −4, (+4/+2) lies 0.87 eV above the valence-band top, and (+2/0) lies 1.19 eV above the valence-band top. A rearranged cell's energy may include the 0.29 eV that the perfect supercell gains too.", "The remaining notes are on the crystal's structure and ground state.", "Another structure of this formula, one from the Materials Project in space group Ccce, lies 15 meV per atom below the crystal."], "on_the_method": {"known_error": "This sort of defect wasn't checked systematically, but donors' levels deeper than 0.1 eV were 0.4 eV from measured ones on average, and anion vacancies' 0.6 eV; formation energies were 0.5 eV off for Schottky and Frenkel pairs, nearly all in halides, and a like calculation of neutral oxygen vacancies was 0.8 eV off."}}, "run_times": {"this_property": ["Our DFT code, r²SCAN single point (12 atoms, 64 k-points): 5 s on 4 vCPUs (Intel Xeon).", "Our DFT code, HSE06 single point with band energies (12 atoms, 49 k-points, bands at 2 k-points): 27 s on 16 vCPUs (AMD EPYC).", "Our DFT code, r²SCAN single point with band energies (12 atoms, 147 k-points, bands at 4 k-points): 9 s on 4 vCPUs (Intel Xeon).", "Our DFT code, r²SCAN DFPT Γ-point phonons, permittivity and Born charges with their ground state (12 atoms, 64 k-points, further k-points of its own for the field's response): 26 s on 16 vCPUs (AMD EPYC).", "pydefect, finite-size charge corrections, 70 runs: 2 to 5 s each on 4 vCPUs, summing to 3.5 min.", "Its runs, timed or not, include those on the perfect crystal, and any on an element, but not those behind its hull of competing phases."]}}